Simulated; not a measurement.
{"formula": "SnSbAsSe", "space_group": "R3m", "property": "electronic permittivity and Born charges", "method": {"name": "HSE06 perturbation theory, with the ions held, on the structure from r²SCAN+rVV10", "program": "dft", "known_error": "In our tests of HSE06 on 19 crystals without moments, the electronic permittivity was typically 2% from the measured one, and at worst 35% too low."}, "notes": ["The indices and the reflectance, at normal incidence, hold well below the gap and above the vibrations, and the polarisability is by Clausius and Mossotti's relation. A single permittivity is a mean over directions, and the single index and the reflectance follow from the mean electronic permittivity. The principal indices are listed lowest first, and the birefringence is their spread.", "Tensors have x along a and y in the plane of a and b, and a Born tensor is that of the atom at its site's listed position, with a row for each direction of the field.", "The structure's stability wasn't tested in HSE06.", "The values leave out spin–orbit coupling.", "The remaining notes are on the crystal's structure and ground state.", "Without spin–orbit coupling, a narrow gap in r²SCAN+rVV10 of a compound of Sb, Te, Hg or Tl can be too wide as well as too narrow."], "caution": "Some of these results are doubtful; see the notes after them.", "values": {"electronic_permittivity": 7.61, "refractive_index": 2.76, "principal_refractive_indices": [2.101, 3.034, 3.034], "birefringence": 0.933, "reflectance_below_the_gap": 0.219, "electronic_polarisability_Å3_per_formula_unit": 23.3, "electronic_permittivity_tensor": [[9.21, 0, 0], [0, 9.21, 0], [0, 0, 4.41]], "born_charges_e": [{"site": "Sn", "mean": 1.9, "tensor": [[2.49, 0, 0], [0, 2.49, 0], [0, 0, 0.73]]}, {"site": "Sb", "mean": 0.8, "tensor": [[1.1, 0, 0], [0, 1.1, 0], [0, 0, 0.19]]}, {"site": "As", "mean": -0.79, "tensor": [[-1.11, 0, 0], [0, -1.11, 0], [0, 0, -0.16]]}, {"site": "Se", "mean": -1.9, "tensor": [[-2.48, 0, 0], [0, -2.48, 0], [0, 0, -0.75]]}]}, "structure": {"cell": {"a": 3.832, "c": 33.414}, "sites": [["Sn", "3a", 0, 0, 0], ["Sb", "3a", 0, 0, 0.4992], ["As", "3a", 0, 0, 0.1212], ["Se", "3a", 0, 0, 0.6198]], "relaxed_in": "r²SCAN+rVV10", "starting_structure": "a calculated one from the Alexandria database"}, "ground_state": {"method": "r²SCAN+rVV10", "program": "dft", "energy_above_hull_meV_per_atom": 124, "magnetic_order": "none"}, "notes_on_the_results": {"notes": ["The field's k-mesh was a little too coarse. So HSE06's response is corrected by two thirds of the change that r²SCAN shows from that mesh to a converged one, since HSE06's electronic permittivity changed by about that share in our tests. Uncorrected, the mean electronic permittivity is 7.39.", "Where the gap without exact exchange is narrow or closed, as it is here, HSE06's electronic permittivity can be far off."]}, "run_times": {"this_property": ["HSE06 single point (4 atoms, 49 k-points): 8 s on 16 vCPUs (Intel Xeon).", "HSE06 DFPT permittivity and Born charges with their ground state (4 atoms, 49 k-points): 6.2 min on 16 vCPUs (Intel Xeon).", "r²SCAN DFPT permittivity and Born charges with their ground state, 2 runs (4 atoms): 1.7 min (49 k-points) and 14 min (98 k-points, 768-point k-mesh for the field's response in a reduced basis, 3,360-point k-mesh for the sum of the electric susceptibility) on 4 vCPUs (Intel Xeon).", "Together these used 2.8 vCPU-hours."]}}